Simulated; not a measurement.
{"formula": "K2CrO4", "space_group": "Pnma", "property": "the optical frequencies, with the atoms that move in each", "method": {"name": "lattice dynamics at Γ, starting from the crystal as relaxed in PBE0", "program": "our DFT code", "run_in": "PBE0", "as_run": ["Our DFT code calculated the vibrations at Γ by perturbation theory in PBE0, for the relaxed crystal. The force constants come from a coarser k-mesh than usual, and are corrected by the change that r²SCAN shows between the two."], "in_general": "The harmonic frequencies at the zone centre of the primitive cell are calculated in the ground state's own method and magnetic order, for a metal or an insulator. They leave out the longitudinal shift, anharmonicity and the rest of the zone, so they can't show that a crystal is stable. Against 15 or more crystals' measurements, r²SCAN's and HSE06's highest frequency was typically 2 or 3% off, more if soft. Our DFT code gives the force constants, or VASP the forces on displaced atoms, from which our own scripts take them. The scripts impose the crystal's symmetry and the acoustic sum rule, and find the modes."}, "notes": ["Our DFT code calculated the vibrations at Γ by perturbation theory in PBE0, for the relaxed crystal. The force constants come from a coarser k-mesh than usual, and are corrected by the change that r²SCAN shows between the two."], "caution": "Some of these results are doubtful; see the notes after them.", "structure": {"cell": {"a": 7.68, "b": 5.975, "c": 10.467}, "sites": [["K", "4c", 0.0019, 0.25, 0.2008], ["K", "4c", 0.3328, 0.25, 0.9236], ["Cr", "4c", 0.2753, 0.25, 0.5819], ["O", "4c", 0.1899, 0.25, 0.4388], ["O", "4c", 0.4855, 0.25, 0.5722], ["O", "8d", 0.2099, 0.0274, 0.6577]], "relaxed_in": "PBE0", "starting_structure": "a measured one from the Crystallography Open Database"}, "values": {"lowest_optical_vibration_at_Γ_in_cm⁻¹": -27, "highest_vibration_at_Γ_without_the_longitudinal_shift_in_cm⁻¹": 994}, "notes_on_the_results": {"notes": ["Optical vibrations at Γ in cm⁻¹, each with the element that has the largest share of its kinetic energy: 27i (57% O), 13 (91% O), 31 (63% O), 36 (93% O), 45 (64% O), 52 (61% O), 54 (42% K), 61 (66% O), 66 (73% K), 67 (56% O), 75 (71% O), 79 (86% K), 79 (81% K), 82 (61% K), 82 (44% K), 85 (41% K), 86 (61% K), 93 (42% K), 94 (57% K), 95 (46% O), 99 (52% K), 100 (57% O), 101 (45% O), 101 (67% K), 102 (83% O), 107 (52% K), 109 (74% O), 110 (68% O), 114 (57% O), 119 (61% K), 121 (60% K), 128 (87% K), 129 (67% K), 132 (50% O), 133 (72% K), 133 (55% K), 134 (70% K), 134 (72% K), 140 (69% K), 145 (71% K), 147 (69% K), 149 (57% K), 151 (69% K), 161 (100% K), 167 (94% K), 359 (100% O), 361 (100% O), 364 (100% O), 365 (100% O), 365 (100% O), 370 (100% O), 371 (100% O), 374 (99% O), 405 (77% O), 407 (76% O), 409 (78% O), 409 (78% O), 410 (79% O), 411 (76% O), 413 (79% O), 418 (79% O), 420 (80% O), 421 (78% O), 422 (81% O), 426 (78% O), 918 (67% O), 926 (71% O), 934 (65% O), 935 (65% O), 935 (76% O), 936 (84% O), 936 (65% O), 939 (65% O), 949 (90% O), 949 (96% O), 954 (90% O), 962 (81% O), 973 (67% O), 977 (72% O), 989 (66% O), 994 (69% O). In a polar crystal these are the transverse frequencies.", "The lowest frequency is too near zero to tell whether the crystal would distort, since for such a vibration a real one under 27 cm⁻¹ can't be told from an imaginary one.", "By site, the lowest vibration's kinetic energy is 37% O2, 20% O3, 19% K2, 13% K1 and 11% Cr.", "With an imaginary vibration, no element's frequency in step with its copies is given, nor the root mean square of all."], "on_the_method": {"caveats": ["The lowest frequency is too near zero to tell whether the crystal would distort, since for such a vibration a real one under 27 cm⁻¹ can't be told from an imaginary one."]}}, "run_times": {"this_calculation": ["Our DFT code, PBE0 DFPT Γ-point phonons with their ground state (28 atoms, 12 k-points): 31 min on 32 vCPUs (AMD EPYC).", "Our DFT code, r²SCAN DFPT Γ-point phonons with their ground state, 2 runs (28 atoms): 8.9 min (12 k-points) and 16 min (24 k-points) on 16 vCPUs (AMD EPYC).", "Together these used 23 vCPU-hours."]}}